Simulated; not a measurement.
{"material": "amorphous SiO₂/largely crystalline HfO₂ with an oxide layer of 50% Tm and 50% Zr", "family": "dipole layers between amorphous silica and largely crystalline hafnia", "design": {"dopant": "Tm", "codopant": "Zr", "share": 50}, "added_cations_1e14_per_cm2": {"Tm": 3.63, "Zr": 3.63}, "method": "Learned potentials made this structure. NEP89 quenched the two films, and PET-MAD relaxed them, and then, with every mass set to 25 u, melted the middle of the stack at 5000 K, held it at 3200 K for 4.5 ps, cooled it to 1400 K in 9 ps and then to 100 K, and relaxed it. r²SCAN in our DFT code at 500 eV (PAW, Γ point, dipole correction) then relaxed it for up to 12 steps, towards 0.12 eV/Å. Atoms tagged 0 stayed where the potentials put them, and those tagged 2 moved as one body. The undoped stacks' and crystalline oxides' values were calculated beforehand in our DFT code, with the same PAW files. A threshold shift is the vacuum step of a blank, which is the same stack with a layer of HfO₂, less this stack's. The learned potential is poor for open 4f shells, so it melted Lu in place of Tm, and only the DFT relaxation tells the two apart. There Tm is trivalent, with its 4f electrons held in the core, so their levels are left out of the gap.", "check_against_measurements": "This method missed its check: for six elements, differences between mean shifts were 0.32 V off, where 0.25 was allowed and predicting no change gives 0.44. That supports a large change's direction, and not its size. The other quantities are unchecked. No measured shift was compared for Tm. No measured shift was compared for Zr.", "limits": "There is no silicon channel, gate metal or fixed charge, and the layer was put at the interface by hand. The potentials have no explicit long-range electrostatics. PET-MAD's energies favour large dipoles more than r²SCAN's do, so it probably exaggerates differences between layers. The slab's free faces can set its gap. The melt's height is fixed by an assumed volume for each oxide, which the added thickness mostly repeats.", "note": "This is one small glass. Its step scatters from glass to glass by 0.6 to 1.2 V, depending on the layer, so only the mean of many is a prediction. A state's shares are as our DFT code divides it among the atoms, and another division would give other shares.", "caution": "Some of these results are doubtful; see the notes after them.", "zero_of_the_shifts": "The blank only adds HfO₂ to HfO₂, which should shift nothing, yet its vacuum step lies 0.26 ± 0.05 V from that of the stack with no layer, for an unknown cause. So the zero of these shifts is unsure by about that much, and those from the blank were mostly more negative than the measured ones. This layer's mean shift is negative from the blank and positive from the stack with no layer, so the calculation doesn't show which way it moves a threshold.", "threshold_shift_of_all_cells_V": {"mean": -0.135, "standard_error": 0.071, "cells": 128, "mean_from_the_stack_with_no_layer": 0.13}, "r2SCAN": {"vacuum_step_hafnia_less_silica_eV": -1.192, "slab_gap_eV": 4.459, "highest_filled_state_shares": {"O": 0.94, "Si": 0.0, "Hf": 0.04, "Tm": 0.01, "Zr": 0.0}, "lowest_empty_state_shares": {"O": 0.39, "Si": 0.02, "Hf": 0.09, "Tm": 0.04, "Zr": 0.46}, "threshold_shift_V": -0.598, "largest_force_left_eV_per_angstrom": 0.073, "dopants": {"Tm": {"effective_coordination_number": 4.89, "oxygen_bond_angstrom": 2.175, "share_of_its_oxygens_on_Si": 0.5, "share_of_its_oxygens_on_Hf": 0.4}, "Zr": {"effective_coordination_number": 4.87, "oxygen_bond_angstrom": 2.064, "share_of_its_oxygens_on_Si": 0.4, "share_of_its_oxygens_on_Hf": 0.45}}, "Si_O_Si_bridges": 42, "oxygens_on_one_Si": 12, "O_O_bonds": 0}, "structure_from_the_learned_potentials": {"cell_angstrom": [10.5, 10.5, 29.0], "elements": "O O Si O Si O Si O O O O Si O Si O O Si O O O O O O Si O O O O Si O O O Si Si Si O O Si O O Si O Si O O Si Si O O Si O Si Si O Si Si O O O O O O O O O O O Si O O Si Si Hf O O Hf O Hf Hf O O O O O O Hf O Hf O O O O O Hf Hf O Hf Hf O O Hf Hf O O Hf Hf Hf O O Hf O Hf O O O O O O Hf Hf O O O Hf O Hf O O O O O O O O O O O O Hf O O O Hf Hf O O Tm Tm O Tm Zr O O Zr O O O O O Zr O Zr O Tm O O", "tags": "1110001100010010101011111100111101111010010011000101000010111001101101012222221122122222112122221221112112112121112222121212112111211111211211211111111111111111111111", "positions_angstrom": [[6.946, 2.427, 10.272], [3.261, 5.524, 9.836], [10.248, 9.538, 13.411], [10.055, 2.446, 8.91], [4.059, 4.326, 5.96], [10.076, 6.903, 7.751], [1.839, 5.958, 10.479], [7.514, 1.507, 12.64], [9.13, 8.247, 5.873], [6.52, 6.773, 7.714], [8.006, 0.011, 5.805], [5.056, 9.654, 10.591], [5.602, 4.932, 5.894], [1.937, 6.441, 5.652], [1.296, 7.28, 9.693], [5.473, 0.71, 6.542], [4.839, 3.966, 14.894], [7.048, 4.171, 7.946], [9.094, 3.884, 10.836], [9.766, 10.467, 7.658], [8.773, 0.596, 10.216], [5.447, 8.312, 9.734], [4.516, 0.489, 9.836], [3.164, 1.307, 9.425], [5.072, 3.752, 9.419], [8.903, 6.296, 12.11], [3.003, 5.303, 5.114], [2.064, 6.485, 7.277], [7.382, 2.81, 13.693], [6.507, 10.23, 11.16], [2.815, 2.895, 9.642], [6.981, 5.068, 10.569], [3.913, 1.186, 6.386], [8.22, 4.942, 11.656], [6.643, 3.854, 9.518], [9.904, 0.033, 14.649], [2.243, 6.466, 11.974], [9.46, 9.825, 6.168], [3.407, 3.15, 14.793], [7.665, 1.368, 7.999], [1.809, 9.397, 5.909], [8.017, 7.806, 9.738], [6.841, 5.403, 6.891], [6.835, 9.361, 7.918], [8.712, 9.497, 12.816], [10.462, 3.32, 10.265], [6.793, 7.977, 8.773], [0.389, 10.054, 5.384], [3.007, 0.001, 5.676], [1.992, 2.994, 13.894], [3.948, 2.685, 5.667], [3.614, 4.187, 9.02], [1.074, 7.456, 8.112], [0.328, 6.162, 5.347], [9.141, 1.09, 8.674], [9.542, 6.713, 6.225], [0.756, 10.248, 12.37], [3.537, 4.511, 7.44], [2.374, 1.783, 12.848], [1.145, 2.454, 15.163], [0.873, 4.672, 10.174], [3.166, 1.264, 7.832], [1.465, 8.93, 7.472], [0.396, 2.251, 11.378], [4.104, 9.082, 11.763], [2.218, 7.992, 5.147], [0.2, 8.091, 13.832], [7.443, 1.093, 11.035], [8.254, 5.712, 6.111], [2.059, 0.572, 10.34], [6.946, 0.243, 7.048], [1.409, 1.062, 11.745], [9.87, 8.821, 23.449], [2.867, 2.324, 21.88], [8.116, 4.728, 23.876], [8.119, 0.913, 22.361], [9.865, 2.326, 21.877], [4.618, 0.913, 22.364], [4.657, 5.24, 18.116], [8.133, 1.216, 20.241], [2.867, 7.571, 21.864], [1.118, 9.965, 23.881], [8.081, 8.899, 20.035], [8.121, 9.97, 23.882], [9.869, 5.044, 22.061], [6.369, 8.822, 23.453], [6.367, 10.298, 22.072], [1.12, 6.159, 22.344], [7.846, 5.633, 16.2], [7.942, 3.673, 19.366], [4.615, 9.969, 23.886], [4.71, 6.87, 16.597], [9.874, 7.572, 21.861], [2.869, 3.577, 23.462], [6.368, 3.58, 23.457], [8.116, 2.284, 23.833], [2.842, 2.6, 19.778], [9.867, 3.578, 23.459], [9.87, 10.298, 22.065], [8.2, 0.203, 16.538], [8.095, 10.338, 18.544], [8.349, 5.312, 18.046], [4.62, 2.282, 23.837], [4.587, 6.408, 20.187], [6.372, 7.708, 19.733], [1.118, 0.912, 22.359], [9.808, 2.661, 19.715], [2.883, 6.284, 18.266], [1.118, 7.523, 23.82], [9.867, 7.779, 19.774], [1.119, 4.722, 23.877], [1.087, 5.131, 18.317], [4.705, 3.675, 19.463], [6.418, 9.106, 18.157], [6.368, 5.045, 22.056], [8.121, 7.529, 23.815], [6.364, 2.324, 21.877], [2.87, 5.042, 22.063], [2.877, 7.746, 19.787], [8.119, 6.162, 22.342], [9.988, 6.475, 18.171], [4.62, 4.726, 23.878], [8.226, 6.402, 20.14], [2.868, 8.82, 23.452], [9.836, 1.254, 18.322], [2.876, 7.494, 16.437], [1.114, 2.279, 23.834], [6.901, 8.767, 14.9], [5.996, 7.255, 12.835], [8.276, 2.264, 14.887], [6.37, 7.575, 21.863], [9.873, 9.228, 18.299], [1.065, 1.231, 20.222], [2.641, 8.891, 17.908], [1.261, 0.514, 16.704], [1.092, 3.751, 19.892], [4.622, 7.528, 23.815], [6.394, 1.201, 18.324], [6.355, 2.476, 19.83], [2.868, 10.296, 22.068], [1.124, 6.364, 20.132], [4.648, 1.211, 20.251], [4.619, 6.161, 22.342], [1.046, 10.358, 18.628], [5.107, 4.111, 16.494], [1.191, 8.911, 20.077], [7.71, 7.978, 11.771], [6.376, 6.735, 15.185], [7.74, 4.21, 13.025], [1.134, 6.293, 14.009], [7.805, 10.404, 14.637], [2.581, 3.569, 17.824], [3.002, 7.624, 14.39], [4.052, 7.315, 12.725], [1.488, 6.093, 16.156], [9.978, 3.889, 17.86], [4.55, 8.92, 19.82], [6.426, 6.078, 18.43], [5.847, 2.892, 14.189], [4.784, 10.431, 18.367], [2.898, 1.053, 18.526], [2.771, 1.81, 16.534], [4.81, 5.394, 14.164], [9.921, 1.628, 16.155], [4.279, 0.544, 16.473], [1.401, 4.324, 13.32]]}, "structure_after_r2SCAN": {"cell_angstrom": [10.5, 10.5, 29.0], "elements": "O O Si O Si O Si O O O O Si O Si O O Si O O O O O O Si O O O O Si O O O Si Si Si O O Si O O Si O Si O O Si Si O O Si O Si Si O Si Si O O O O O O O O O O O Si O O Si Si Hf O O Hf O Hf Hf O O O O O O Hf O Hf O O O O O Hf Hf O Hf Hf O O Hf Hf O O Hf Hf Hf O O Hf O Hf O O O O O O Hf Hf O O O Hf O Hf O O O O O O O O O O O O Hf O O O Hf Hf O O Tm Tm O Tm Zr O O Zr O O O O O Zr O Zr O Tm O O", "tags": "1110001100010010101011111100111101111010010011000101000010111001101101012222221122122222112122221221112112112121112222121212112111211111211211211111111111111111111111", "positions_angstrom": [[6.945, 2.416, 10.257], [3.263, 5.521, 9.826], [10.26, 9.553, 13.368], [10.055, 2.446, 8.91], [4.059, 4.326, 5.96], [10.076, 6.903, 7.751], [1.827, 5.934, 10.449], [7.525, 1.492, 12.608], [9.13, 8.247, 5.873], [6.52, 6.773, 7.714], [8.006, 0.011, 5.805], [5.044, 9.638, 10.592], [5.602, 4.932, 5.894], [1.937, 6.441, 5.652], [1.291, 7.273, 9.69], [5.473, 0.71, 6.542], [4.788, 3.966, 14.757], [7.048, 4.171, 7.946], [9.095, 3.893, 10.822], [9.766, 10.467, 7.658], [8.77, 0.58, 10.203], [5.451, 8.301, 9.73], [4.499, 0.478, 9.851], [3.16, 1.3, 9.419], [5.075, 3.749, 9.417], [8.906, 6.29, 12.124], [3.003, 5.303, 5.114], [2.064, 6.485, 7.277], [7.339, 2.788, 13.653], [6.501, 10.217, 11.142], [2.826, 2.887, 9.651], [6.972, 5.056, 10.585], [3.913, 1.186, 6.386], [8.223, 4.935, 11.658], [6.644, 3.85, 9.518], [9.915, 0.112, 14.544], [2.205, 6.429, 11.949], [9.46, 9.825, 6.168], [3.365, 3.151, 14.687], [7.665, 1.368, 7.999], [1.809, 9.397, 5.909], [8.03, 7.798, 9.718], [6.841, 5.403, 6.891], [6.835, 9.361, 7.918], [8.737, 9.501, 12.753], [10.456, 3.305, 10.266], [6.793, 7.977, 8.773], [0.389, 10.054, 5.384], [3.007, 0.001, 5.676], [1.963, 2.965, 13.783], [3.948, 2.685, 5.667], [3.618, 4.177, 9.019], [1.074, 7.456, 8.112], [0.328, 6.162, 5.347], [9.141, 1.09, 8.674], [9.542, 6.713, 6.225], [0.791, 10.189, 12.306], [3.537, 4.511, 7.44], [2.393, 1.76, 12.746], [1.128, 2.399, 15.038], [0.875, 4.648, 10.135], [3.166, 1.264, 7.832], [1.465, 8.93, 7.472], [0.348, 2.205, 11.368], [4.099, 9.05, 11.756], [2.218, 7.992, 5.147], [0.178, 8.119, 13.875], [7.44, 1.077, 11.01], [8.254, 5.712, 6.111], [2.012, 0.556, 10.262], [6.946, 0.243, 7.048], [1.395, 1.026, 11.685], [9.914, 8.767, 23.311], [2.91, 2.27, 21.742], [8.159, 4.674, 23.738], [8.163, 0.859, 22.222], [9.909, 2.272, 21.739], [4.661, 0.859, 22.226], [4.703, 5.214, 17.992], [8.158, 1.159, 20.117], [2.911, 7.517, 21.726], [1.162, 9.911, 23.743], [8.123, 8.83, 19.92], [8.165, 9.916, 23.743], [9.913, 4.99, 21.923], [6.413, 8.768, 23.315], [6.411, 10.244, 21.933], [1.164, 6.105, 22.206], [7.899, 5.601, 16.073], [7.973, 3.602, 19.217], [4.659, 9.915, 23.748], [4.728, 6.845, 16.476], [9.917, 7.518, 21.723], [2.913, 3.523, 23.324], [6.412, 3.526, 23.319], [8.16, 2.23, 23.695], [2.877, 2.529, 19.631], [9.911, 3.524, 23.321], [9.914, 10.244, 21.927], [8.265, 0.126, 16.449], [8.137, 10.267, 18.434], [8.383, 5.245, 17.913], [4.664, 2.228, 23.699], [4.625, 6.346, 20.042], [6.409, 7.659, 19.596], [1.162, 0.858, 22.221], [9.84, 2.599, 19.597], [2.907, 6.201, 18.134], [1.162, 7.469, 23.681], [9.91, 7.706, 19.641], [1.163, 4.668, 23.739], [1.117, 5.051, 18.167], [4.742, 3.607, 19.29], [6.464, 9.044, 18.037], [6.412, 4.991, 21.918], [8.165, 7.475, 23.677], [6.408, 2.27, 21.738], [2.914, 4.988, 21.925], [2.904, 7.683, 19.651], [8.163, 6.108, 22.204], [10.024, 6.388, 18.048], [4.664, 4.672, 23.739], [8.266, 6.332, 20.002], [2.912, 8.766, 23.313], [9.869, 1.174, 18.238], [2.876, 7.418, 16.319], [1.158, 2.225, 23.696], [6.901, 8.747, 14.782], [5.991, 7.197, 12.784], [8.149, 2.223, 14.897], [6.414, 7.521, 21.725], [9.914, 9.15, 18.182], [1.119, 1.174, 20.09], [2.642, 8.82, 17.771], [1.255, 0.479, 16.589], [1.118, 3.688, 19.754], [4.666, 7.474, 23.677], [6.432, 1.14, 18.184], [6.385, 2.41, 19.69], [2.912, 10.242, 21.93], [1.167, 6.301, 19.998], [4.69, 1.148, 20.11], [4.663, 6.107, 22.204], [1.081, 10.29, 18.502], [5.122, 4.114, 16.339], [1.235, 8.853, 19.961], [7.694, 7.976, 11.751], [6.399, 6.703, 15.064], [7.777, 4.188, 13.029], [1.038, 6.255, 13.908], [7.817, 10.396, 14.562], [2.585, 3.468, 17.681], [2.969, 7.598, 14.301], [4.04, 7.251, 12.678], [1.494, 6.002, 16.035], [10.005, 3.791, 17.686], [4.572, 8.858, 19.665], [6.472, 6.042, 18.288], [5.776, 2.906, 14.018], [4.821, 10.373, 18.222], [2.938, 0.98, 18.386], [2.777, 1.74, 16.389], [4.725, 5.395, 14.033], [9.907, 1.667, 16.102], [4.301, 0.489, 16.333], [1.328, 4.27, 13.196]]}, "notes_on_the_results": {"known_limit": "Where our DFT code holds a lanthanide's 4f shell in the core, it uses pslibrary's PAW files with an added f projector. That projector was set by agreement with VASP, so a repeat in VASP isn't wholly independent. "}, "run_times": ["melt and quench of 2 cells with the learned potential PET-MAD, 64 runs (166 atoms): 2,627 to 6,850 s each on 4 vCPUs (AMD EPYC, Intel Xeon).", "r²SCAN relaxation in our DFT code, 128 runs (166 atoms): 137 to 1,995 s each on 16 vCPUs (AMD EPYC, Intel Xeon).", "HSE06 single point in our DFT code, 4 runs (166 atoms): 693 to 1,357 s each on 16 vCPUs (AMD EPYC, Intel Xeon)."]}